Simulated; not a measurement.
{"formula": "NaLi3Pa2S6", "space_group": "C2/m", "property": "plasma frequency and Fermi velocity", "method": {"name": "r²SCAN", "program": "The DFT code and BoltzTraP2 26.3.1", "known_error": "In our tests on 28 metals, its plasma frequencies missed the measured ones by 13% in the median and were mostly too high, most of all in the magnets Fe and FeSn, at 1.7 and 2.6 times the measured."}, "notes": ["BoltzTraP2 interpolated the bands from 314 irreducible k-points. The sums over the Fermi surface are at 300 K, without spin–orbit coupling. The plasma frequency is Drude's, unscreened. All electrons are taken to have one mean free path λ, which isn't calculated. Correlations that make electrons heavier are left out.", "In reality an actinide's 5f bands are much changed by spin–orbit coupling and by correlation, which are left out, so these figures are only a rough guide wherever those bands reach the Fermi level.", "These are the figures of the magnetic order that is given, and can change much with that order.", "The remaining notes are on the crystal's structure and ground state.", "Few compounds of Pa have been made, so a missing competing phase is likelier than usual.", "A partly filled 5f shell has several states in r²SCAN, and a calculation can end in one that is up to 0.1 eV per atom above the lowest, with another gap and another ranking of the magnetic orders.", "r²SCAN puts the filled 5f levels of protactinium too high and the empty ones too low, which can close a gap.", "The ground state's two gaps alone don't show whether spin–orbit coupling has inverted the bands.", "r²SCAN can give a metal moments that are too large, or that the real one lacks, and can choose the wrong order."], "caution": "Some of these results are doubtful; see the notes after them.", "structure": {"cell": {"a": 16.627, "b": 3.896, "c": 7.852, "beta": 101.6}, "sites": [["Na", "2a", 0, 0, 0], ["Li", "2c", 0, 0, 0.5], ["Li", "4i", 0.3392, 0, 0.1601], ["Pa", "4i", 0.3418, 0, 0.6798], ["S", "4i", 0.1713, 0, 0.5775], ["S", "4i", 0.1728, 0, 0.086], ["S", "4i", 0.4998, 0, 0.7339]], "relaxed_in": "r²SCAN", "starting_structure": "a calculated one from the Alexandria database"}, "values": {"plasma_frequency_eV": 0.32, "rms_fermi_velocity_1e5_m_per_s": 0.84, "resistivity_times_mean_free_path_1e-16_ohm_m2": 515, "lowest_plasma_frequency_eV": 0.1, "highest_plasma_frequency_eV": 0.5, "resistivity_times_mean_free_path_along_best_axis_1e-16_ohm_m2": 231, "resistivity_times_mean_free_path_along_worst_axis_1e-16_ohm_m2": null}, "ground_state": {"method": "r²SCAN", "program": "dft", "energy_above_hull_meV_per_atom": 45, "magnetic_order": "antiferromagnetic", "kind_of_order_is_decided_in_this_method": false}, "notes_on_the_results": {"notes": ["The plasma frequency is 0.50 eV along b, 0.22 at 3° from c and 0.10 at 3° from the normal to the bc plane, with a root mean square of 0.32. On their own k-mesh, these sums have 0.11 states per eV and atom at the Fermi level.", "The resistivity times λ is 231 × 10⁻¹⁶ Ω m² along b, 1000 at 14° from c and 1900 at 14° from the normal to the bc plane, with a harmonic mean of 515. A product of over 999 isn't given as a value, since it is only rough, and the k-mesh's noise can make it far too low.", "A plasma frequency under 0.2 eV may be mostly the k-mesh's noise.", "In this method it has few carriers, whose number rests on a slight overlap of the bands, so these figures are only rough.", "The remaining notes are on the crystal's structure and ground state.", "The ground state's moments on protactinium are the spins alone, without the orbital moments that spin–orbit coupling brings. The real moments on protactinium, and their order, may be quite different, or they may vanish.", "The magnetic order is undecided, since the lowest states are too close to rank with confidence.", "The ground state's bands, in r²SCAN, touch or overlap only slightly, and that functional can close a real gap."]}, "run_times": {"this_property": ["r²SCAN single point with band energies, 5 runs (24 atoms, 240 k-points, spin-polarised): from 58 s (bands at 43 k-points) to 3.9 min (bands at 320 k-points) on 16 vCPUs (Intel Xeon), summing to 12 min.", "BoltzTraP2, band interpolation and Boltzmann transport, 3 runs (24 atoms, 12 bands): from 3 s (137 irreducible k-points) to 4 s (314 irreducible k-points) on 4 vCPUs (AMD EPYC), summing to 11 s.", "Together these used 3.2 vCPU-hours."]}}